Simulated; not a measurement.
{"formula": "Ti3Mo2Al", "space_group": "P4/mmm", "property": "relaxed structure and formation energy", "method": {"name": "r²SCAN", "program": "dft", "known_error": "On alloys and other crystals with few anions or none in our tests, it missed measured formation enthalpies by 0.05 eV per atom and volumes by 1.5% on average. Its competing phases and elements may have used any of our builds. Put on one zero, their energies agreed within 0.13 meV per atom in nine of ten, but about one magnetic run in fifty ended in another state."}, "notes": ["A learned potential took the relaxation's first steps, and DFT finished it. No distortion of lower symmetry was looked for, except any that an order of spins or orbitals brings, so the crystal may be unstable against one.", "The hull is built from a list of measured and predicted phases of these elements, in the same method. Most of those were relaxed by a learned potential and then loosely by DFT, which in a few left the potential's cell as it was.", "In our tests the cohesive energies of 22 transition metals missed by 0.4 eV per atom on average, and a compound carries its elements' errors in proportion.", "The states at the Fermi level are averaged over about 0.1 eV.", "A label such as Ti1 counts that element's sites, in the structure's order.", "The formation energy is relative to ω-Ti (lower in r²SCAN than its usual form), bcc Mo and fcc Al.", "Our list of phases has no other structure of this formula, so none was compared."], "values": {"formation_energy_eV_per_atom": -0.235, "energy_above_hull_meV_per_atom": 44, "cohesive_energy_eV_per_atom": 5.05, "band_gap_eV": 0.0, "states_at_fermi_level_per_eV_per_atom": 0.9, "unenhanced_sommerfeld_coefficient_mJ_per_K2_per_mol_of_atoms": 2.13, "density_g_per_cm3": 6.27, "volume_Å3_per_atom": 16.01, "magnetic_order": "none", "dimensions_of_bonding": 3, "is_polar": false, "nearest_neighbours_Å": {"Ti–Mo": 2.66, "Ti–Al": 2.82}, "neighbours": {"Ti1": "8 Mo at 2.78 Å and 6 Ti (2 at 2.96 and 4 at 3.23 Å)", "Ti2": "4 Mo at 2.66 Å, 4 Al at 2.82 Å and 6 Ti (1 at 2.96, 4 at 3.23 and 1 at 3.29 Å)", "Mo": "8 Ti (4 at 2.66 and 4 at 2.78 Å), 1 Al at 3.01 Å and 5 Mo (1 at 3.19 and 4 at 3.23 Å)", "Al": "8 Ti at 2.82 Å, 2 Mo at 3.01 Å and 4 Al at 3.23 Å"}, "lowest_mixture_of_other_formulas": [{"formula": "Ti2MoAl", "space_group": "P4/mmm", "share_of_atoms": 0.667, "formation_energy_eV_per_atom": -0.36, "structure_is_from": "OQMD"}, {"formula": "Ti3Mo2", "space_group": "R-3m", "share_of_atoms": 0.208, "formation_energy_eV_per_atom": -0.101, "structure_is_by_analogy": true}, {"formula": "TiMo2", "space_group": "I4/mmm", "share_of_atoms": 0.125, "formation_energy_eV_per_atom": -0.147, "structure_is_from": "OQMD"}], "energy_above_that_mixture_meV_per_atom": 44}, "structure": {"cell": {"a": 3.229, "c": 9.211}, "sites": [["Ti", "1a", 0, 0, 0], ["Ti", "2g", 0, 0, 0.3212], ["Mo", "2h", 0.5, 0.5, 0.173], ["Al", "1d", 0.5, 0.5, 0.5]], "relaxed_in": "r²SCAN", "before_relaxation": {"source": "a calculated one from the Alexandria database", "space_group": "P4/mmm", "cell": {"a": 3.242, "c": 9.21}, "sites": [["Ti", "1a", 0, 0, 0], ["Ti", "2g", 0, 0, 0.3211], ["Mo", "2h", 0.5, 0.5, 0.1727], ["Al", "1d", 0.5, 0.5, 0.5]]}}, "notes_on_the_results": {"notes": ["No lower state came from starting with parallel or opposed spins."]}, "run_times": {"relaxation_and_ground_state": ["The learned potential PET-MAD, first guess at the structure, which DFT may not use (6 atoms): 15 s on 4 vCPUs (AMD EPYC).", "r²SCAN single point, 19 runs: from 7 s (6 atoms, 324 k-points, light settings) to 58 s (12 atoms, 192 k-points, spin-polarised, light settings) on 4 vCPUs (Intel Xeon), summing to 5.9 min.", "r²SCAN relaxation (6 atoms, 384 k-points, 5 steps): 24 s on 4 vCPUs (Intel Xeon).", "r²SCAN single point with band energies (6 atoms, 432 k-points, bands at 211 k-points): 28 s on 4 vCPUs (Intel Xeon).", "Together these used 28 vCPU-minutes."]}}